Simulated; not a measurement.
{"formula": "KVS2", "space_group": "C2/c", "property": "relaxed structure and formation energy", "method": {"name": "r²SCAN+rVV10", "program": "dft", "known_error": "On compounds with a large volume per atom in our tests, it missed measured formation enthalpies by 0.06 eV per atom and volumes by 1.7% on average. Its competing phases and elements may have used any of our builds. Put on one zero, their energies agreed within 0.13 meV per atom in nine of ten, but about one magnetic run in fifty ended in another state."}, "notes": ["A learned potential took the relaxation's first steps, and DFT finished it. No distortion of lower symmetry was looked for, except any that an order of spins or orbitals brings, so the crystal may be unstable against one.", "The hull is built from a list of measured and predicted phases of these elements, in the same method. Most of those were relaxed by a learned potential and then loosely by DFT, which in a few left the potential's cell as it was.", "In our tests the cohesive energies of 22 transition metals missed by 0.4 eV per atom on average, and a compound carries its elements' errors in proportion.", "A label such as V1 counts that element's sites, in the structure's order.", "The formation energy is relative to bcc K, bcc V and orthorhombic S₈.", "Its gap is called direct or indirect in the zone of the magnetic cell, which is twice as large as the crystal's primitive cell and folds its bands.", "Without a U, the gap in r²SCAN+rVV10 of a compound with moments on an open d shell can be several times too narrow.", "r²SCAN+rVV10 can choose the wrong magnetic order, or give one to a crystal that really has none."], "values": {"formation_energy_eV_per_atom": -1.282, "energy_above_hull_meV_per_atom": 91, "cohesive_energy_eV_per_atom": 4.28, "band_gap_eV": 0.64, "gap_is_direct": true, "least_direct_gap_eV": 0.64, "density_g_per_cm3": 2.52, "volume_Å3_per_atom": 25.37, "magnetic_order": "antiferromagnetic", "kind_of_order_is_decided_in_this_method": true, "net_moment_μB_per_formula_unit": 0.0, "dimensions_of_bonding": 3, "is_polar": false, "nearest_neighbours_Å": {"V–S": 2.23, "K–S": 3.34}, "neighbours": {"K": "8 S at 3.34 to 3.62 Å [1 more S at 4.29 Å]", "V1": "4 S (2 at 2.27 and 2 at 2.28 Å) and 2 V at 2.75 and 2.92 Å [VS₄ tetrahedron, angles 98 to 115°]", "V2": "4 S (2 at 2.23 and 2 at 2.24 Å) and 2 V at 2.75 and 2.92 Å [VS₄ tetrahedron, angles 100 to 114°]", "S1": "2 V at 2.23 and 2.27 Å (81° apart) and 4 K (1 at 3.35, 2 at 3.48 and 1 at 3.62 Å)", "S2": "2 V at 2.24 and 2.28 Å (75° apart) and 4 K (1 at 3.34, 1 at 3.35 and 2 at 3.38 Å)"}, "shortest_distances_of_other_pairs_Å": {"K–V": 3.78}, "lowest_mixture_of_other_formulas": [{"formula": "K3VS4", "space_group": "Pnma", "share_of_atoms": 0.667, "formation_energy_eV_per_atom": -1.392, "structure_is_from": "the Materials Project"}, {"formula": "VS", "space_group": "P6_3/mmc", "share_of_atoms": 0.333, "formation_energy_eV_per_atom": -1.338, "structure_is_from": "the Materials Project"}], "energy_above_that_mixture_meV_per_atom": 91}, "structure": {"cell": {"a": 12.747, "b": 5.666, "c": 12.885, "beta": 119.28}, "sites": [["K", "8f", 0.1845, 0.113, 0.1045], ["V", "4e", 0, 0.3647, 0.25], ["V", "4e", 0, 0.8798, 0.25], ["S", "8f", 0.036, 0.372, 0.6381], ["S", "8f", 0.1583, 0.1175, 0.3532]], "relaxed_in": "r²SCAN+rVV10", "before_relaxation": {"source": "a calculated one, made by putting other elements into a structure from the Materials Project or the Crystallography Open Database and relaxing it with the learned potential PET-OMat", "space_group": "Fddd", "origin_choice": 2, "cell": {"a": 5.547, "b": 13.244, "c": 23.369}, "sites": [["K", "16g", 0.125, 0.125, 0.3025], ["V", "8a", 0.125, 0.125, 0.125], ["V", "8b", 0.125, 0.125, 0.625], ["S", "32h", 0.1224, 0.2782, 0.4276]]}}, "notes_on_the_results": {"notes": ["The crystal's relaxation began in space group Fddd with 16 atoms in the primitive cell, and didn't keep that symmetry.", "Through its 4 S, each V shares edges with 2 V. That count leaves out K.", "Another structure of this formula, one built by analogy with a form of KCrS₂, in space group R-3m, lies 56 meV per atom below the crystal. That structure has a formation energy of −1.338 eV per atom and 20.5 Å³ per atom, and is listed with 4 atoms in its primitive cell. On its own mesh of k-points, that structure's gap is 0.5 eV in r²SCAN+rVV10 (a full calculation may find another magnetic order, and a gap that differs by about 1 eV)."]}, "run_times": {"relaxation_and_ground_state": ["The learned potential PET-OMat, first guess at the structure, which DFT may not use (16 atoms): 9 s on 4 vCPUs (Intel Xeon).", "r²SCAN+rVV10 single point, 9 runs: from 11 s (16 atoms, 48 k-points, light settings) to 72 s (32 atoms, 24 k-points, spin-polarised, light settings) on 4 vCPUs, summing to 5.9 min.", "r²SCAN+rVV10 single point, 24 runs: from 6 s (16 atoms, 48 k-points, spin-polarised, light settings) to 71 s (32 atoms, 80 k-points, spin-polarised, light settings) on 16 vCPUs, summing to 12 min.", "r²SCAN+rVV10 relaxation (16 atoms, 48 k-points, 6 steps): 27 s on 4 vCPUs (Intel Xeon 6975P-C).", "r²SCAN+rVV10 relaxation, 6 runs (spin-polarised): from 23 s (16 atoms, 48 k-points, 7 steps) to 2.1 min (16 atoms, 120 k-points, 7 steps) on 16 vCPUs (Intel Xeon), summing to 6.1 min.", "r²SCAN+rVV10 single point, 2 runs (16 atoms, 160 k-points, spin-polarised, light settings): 38 to 52 s each on 16 vCPUs.", "r²SCAN+rVV10 single point with band energies, 3 runs (32 atoms, 60 k-points, spin-polarised): from 80 s (bands at 15 k-points) to 3.0 min (bands at 113 k-points) on 16 vCPUs (Intel Xeon), summing to 6.9 min.", "Together these used 7.4 vCPU-hours."]}}